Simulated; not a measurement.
{"formula": "Na3CeEr2S6", "space_group": "C2/m", "property": "band gap", "method": {"name": "HSE06, without phonons or spin–orbit coupling", "program": "our DFT code", "known_error": "We have no test on such magnets, and in our tests on 44 magnetic insulators of 3d metals HSE06 missed the measured gap by 0.7 eV on average."}, "notes": ["Whether the gap is direct is judged in the zone of the magnetic cell, which is twice as large as the crystal's primitive cell and folds its bands.", "Real 4f levels can lie within the gap, and absorb light below it.", "The remaining notes are on the crystal's structure and ground state.", "Er is calculated as trivalent, with its 4f electrons held in the core, so their moment and levels are left out. Its PAW file is pslibrary's, regenerated with an added f projector that was set by agreement with VASP.", "r²SCAN leaves the 4f electron of trivalent Ce at the Fermi level, which can make an insulator a metal. A partly filled 4f shell has several states in r²SCAN, and a calculation can end in one that is up to 0.1 eV per atom above the lowest.", "r²SCAN can choose the wrong magnetic order, or give one to a crystal that really has none."], "structure": {"cell": {"a": 6.948, "b": 12.036, "c": 7.008, "beta": 109.34}, "sites": [["Na", "2a", 0, 0, 0], ["Na", "4g", 0, 0.3339, 0], ["Ce", "2d", 0, 0.5, 0.5], ["Er", "4h", 0, 0.1668, 0.5], ["S", "4i", 0.2308, 0, 0.7296], ["S", "8j", 0.2491, 0.3271, 0.7283]], "relaxed_in": "r²SCAN", "starting_structure": "a calculated one from the Alexandria database"}, "values": {"band_gap_eV": 2.96, "gap_type": "direct", "least_direct_gap_eV": 2.96}, "ground_state": {"method": "r²SCAN", "program": "our DFT code", "energy_above_hull_meV_per_atom": 7, "band_gap_eV": 0.86, "magnetic_order_without_the_4f_moments_of_Er": "antiferromagnetic"}, "run_times": {"this_property": ["Our DFT code, HSE06 single point with band energies (24 atoms, 18 k-points, bands at 7 k-points, spin-polarised): 16 min on 32 vCPUs (Intel Xeon)."]}}